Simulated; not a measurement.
{"formula": "Ca2NiCoO6", "space_group": "I4/m", "property": "Bader charges", "method": {"name": "r²SCAN+U (U = 2.4 eV on Ni and 2.3 eV on Co), with Bader's analysis of the density", "program": "our DFT code", "known_error": "In our tests on over 100 crystals, our DFT code's and VASP's mean charges of an element differed by 0.01 e in the median, and by about 0.3 e at most, in perchlorates, where our DFT code's match a calculation with all the electrons."}, "notes": ["A Bader charge is not an oxidation state: in a salt it's usually smaller, and in an alloy it also counts how the atoms share the space.", "Our own script averages the atoms' charges, and gives any maximum of the density on a bond between two like atoms of a non-metal or metalloid to those atoms.", "Electrons between the atoms, as in an electride, count as an atom's unless the density has a maximum there.", "The remaining notes are on the crystal's structure and ground state.", "r²SCAN+U can choose the wrong magnetic order, or give one to a crystal that really has none."], "caution": "The crystal's structure or ground state is in some doubt; see the notes after the results.", "values": {"mean_charges_e": {"Ca": 1.62, "Ni": 1.51, "Co": 1.78, "O": -1.09}, "mean_basin_volumes_Å3": {"Ca": 11.1, "Ni": 7.0, "Co": 6.6, "O": 11.3}}, "structure": {"cell": {"a": 5.24, "c": 7.568}, "sites": [["Ca", "4d", 0, 0.5, 0.25], ["Ni", "2a", 0, 0, 0], ["Co", "2b", 0, 0, 0.5], ["O", "4e", 0, 0, 0.2584], ["O", "8h", 0.1883, 0.3072, 0]], "relaxed_in": "r²SCAN+U (U = 2.4 eV on Ni and 2.3 eV on Co)", "starting_structure": "a calculated one from the Alexandria database"}, "ground_state": {"method": "r²SCAN+U", "program": "our DFT code", "energy_above_hull_meV_per_atom": 114, "magnetic_order": "ferromagnetic"}, "notes_on_the_results": {"notes": ["The remaining notes are on the crystal's structure and ground state.", "The Ni and Co ions lie on a symmetry axis and, by a rough count from the net moment, may have their d level partly filled, and no run started from a Jahn–Teller distortion that alternates from ion to ion. So r²SCAN+U could have missed a gap that needs such a distortion, or an order of the orbitals or charges.", "The crystal comes out as a metal with its U, which suits insulators: a U favours moments, and an order of charges or orbitals that would open a gap can be missed."]}, "run_times": {"this_property": ["Our DFT code, r²SCAN+U single point with Bader charges (10 atoms, 10×10×10 k-mesh, spin-polarised): 33 s on 16 vCPUs (AMD EPYC)."]}}